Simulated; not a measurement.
{"formula": "MgNi6Sb", "space_group": "Pmm2", "property": "relaxed structure and formation energy", "method": {"name": "r²SCAN", "program": "dft", "known_error": "On magnetic metals in our tests, it missed measured formation enthalpies by 0.08 eV per atom and volumes by 2% on average. Its competing phases and elements may have used any of our builds. Put on one zero, their energies agreed within 0.13 meV per atom in nine of ten, but about one magnetic run in fifty ended in another state."}, "notes": ["A learned potential took the relaxation's first steps, and DFT finished it. No distortion of lower symmetry was looked for, except any that an order of spins or orbitals brings, so the crystal may be unstable against one.", "The values with spin–orbit coupling rest on a further run, with no atom moved and the spins started along c. All the others leave it out.", "The hull is built from a list of measured and predicted phases of these elements, in the same method. Most of those were relaxed by a learned potential and then loosely by DFT, which in a few left the potential's cell as it was.", "In our tests the cohesive energies of 22 transition metals missed by 0.4 eV per atom on average, and a compound carries its elements' errors in proportion.", "The states at the Fermi level are averaged over about 0.1 eV.", "A label such as Ni1 counts that element's sites, in the structure's order.", "The formation energy is relative to hcp Mg, ferromagnetic fcc Ni and rhombohedral Sb.", "Our list of phases has no other structure of this formula, so none was compared."], "caution": "Some of these results are doubtful; see the notes after them.", "values": {"formation_energy_eV_per_atom": -0.069, "energy_above_hull_meV_per_atom": 96, "cohesive_energy_eV_per_atom": 4.09, "band_gap_eV": 0.0, "states_at_fermi_level_per_eV_per_atom": 0.67, "unenhanced_sommerfeld_coefficient_mJ_per_K2_per_mol_of_atoms": 1.58, "density_g_per_cm3": 8.49, "volume_Å3_per_atom": 12.18, "magnetic_order": "antiferromagnetic", "kind_of_order_is_decided_in_this_method": false, "net_moment_μB_per_formula_unit": 0.0, "formation_energy_with_spin_orbit_eV_per_atom": -0.067, "band_gap_with_spin_orbit_eV": 0.0, "states_at_fermi_level_with_spin_orbit_per_eV_per_atom": 0.68, "dimensions_of_bonding": 3, "is_polar": true, "nearest_neighbours_Å": {"Ni–Ni": 2.46, "Mg–Ni": 2.58, "Ni–Sb": 2.58}, "neighbours": {"Mg": "12 Ni (6 at 2.58, 4 at 2.60 and 2 at 2.65 Å) [anticuboctahedron]", "Ni1": "8 Ni (2 at 2.49, 4 at 2.52 and 2 at 2.75 Å), 2 Mg at 2.60 Å and 2 Sb at 2.62 Å [anticuboctahedron]", "Ni2": "8 Ni (2 at 2.46, 4 at 2.51 and 2 at 2.77 Å), 2 Sb at 2.61 Å and 2 Mg at 2.65 Å [anticuboctahedron]", "Ni3": "8 Ni at 2.49 to 2.75 Å, 2 Mg at 2.58 and 2.60 Å and 2 Sb at 2.60 Å [anticuboctahedron]", "Ni4": "8 Ni at 2.46 to 2.77 Å, 2 Sb at 2.58 and 2.60 Å and 2 Mg at 2.58 Å [anticuboctahedron]", "Sb": "12 Ni at 2.58 to 2.62 Å [anticuboctahedron]"}, "shortest_distances_of_other_pairs_Å": {"Mg–Sb": 3.63}, "lowest_mixture_of_other_formulas": [{"formula": "Ni", "share_of_atoms": 0.625}, {"formula": "MgNiSb", "space_group": "F-43m", "share_of_atoms": 0.375, "formation_energy_eV_per_atom": -0.439, "structure_is_from": "the Materials Project"}], "energy_above_that_mixture_meV_per_atom": 96}, "structure": {"cell": {"a": 4.154, "b": 5.199, "c": 4.51}, "sites": [["Mg", "1a", 0, 0, 0], ["Ni", "1b", 0, 0.5, 0.0301], ["Ni", "1c", 0.5, 0, 0.6349], ["Ni", "2g", 0, 0.2445, 0.4972], ["Ni", "2h", 0.5, 0.2544, 0.1738], ["Sb", "1d", 0.5, 0.5, 0.6771]], "relaxed_in": "r²SCAN", "before_relaxation": {"source": "a calculated one, made by putting other elements into a structure from the Materials Project or the Crystallography Open Database and relaxing it with the learned potential PET-OMat", "space_group": "Pmm2", "cell": {"a": 4.219, "b": 5.264, "c": 4.484}, "sites": [["Mg", "1a", 0, 0, 0], ["Ni", "1b", 0, 0.5, 0.0223], ["Ni", "1c", 0.5, 0, 0.6342], ["Ni", "2g", 0, 0.2468, 0.4975], ["Ni", "2h", 0.5, 0.2518, 0.1641], ["Sb", "1d", 0.5, 0.5, 0.6671]]}}, "notes_on_the_results": {"notes": ["The magnetic order is undecided, since the lowest states are too close to rank with confidence. Only some starts reach its moments, and DFT often gives such a metal moments that the real one lacks, so this one's may not be real."]}, "run_times": {"relaxation_and_ground_state": ["The learned potential PET-OMat, first guess at the structure, which DFT may not use (8 atoms): 8 s on 4 vCPUs (AMD EPYC).", "r²SCAN single point, 22 runs: from 8 s (8 atoms, 96 k-points, spin-polarised) to 3.3 min (16 atoms, 192 k-points, spin-polarised, light settings) on 4 vCPUs, summing to 21 min.", "r²SCAN single point, 4 runs (16 atoms, spin-polarised): from 22 s (6×6×6 k-mesh, light settings) to 49 s (168 k-points, light settings) on 16 vCPUs, summing to 2.3 min.", "r²SCAN single point (16 atoms, 192 k-points, spin-polarised, light settings): 4 s on one H100 GPU.", "r²SCAN relaxation, 2 runs (8 atoms, 360 k-points, spin-polarised): 76 s (5 steps) and 2.2 min (6 steps) on 4 vCPUs (Intel Xeon).", "r²SCAN relaxation, 2 runs (16 atoms, spin-polarised): 45 s (180 k-points, 5 steps) and 67 s (448 k-points, 4 steps) on 16 vCPUs (Intel Xeon).", "r²SCAN single point with band energies (16 atoms, 448 k-points, bands at 210 k-points, spin-polarised): 94 s on 16 vCPUs (AMD EPYC).", "r²SCAN single point with density of states (16 atoms, 108 k-points, 864-point k-mesh for the density of states, spin-polarised): 52 s on 16 vCPUs (AMD EPYC).", "r²SCAN+SOC single point with density of states (16 atoms, 108 k-points, 864-point k-mesh for the density of states): 7.2 min on 16 vCPUs (Intel Xeon 6975P-C).", "Together these used 5.3 vCPU-hours and 4 s of an H100."]}}